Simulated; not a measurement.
{"series": "Ions by the loss of Cl from GeMeₙCl, in the gas", "what_changes": "the number of Me ligands, n", "about": "These values are gathered from the members' own records, and the series may have further members that aren't given here. A pair of members is compared in the methods that have both. The methods disagree on it if two put it in opposite orders, each by more than any stated margin, and it's otherwise too close to tell if one is within that margin. Signs are counted likewise. A percentage is null where the mean size is within the margin. Agreement between methods doesn't show that they're right.", "quantities": [{"quantity": "the threshold at 0 K of dissociative attachment, with the electron on what is lost, in eV", "methods_and_checks": ["A threshold is the least energy that an electron has to bring for the parts at rest, with no barrier or resonance calculated, and a negative one means that the step gives out energy. Single points in PySCF, in a triple-zeta basis with diffuse functions (quadruple zeta for CCSD(T)), on ωB97X-D3(BJ) structures, with a shared spin–orbit shift and, unless the value is vertical, zero-point energy. A member may never have been made. Each ion has the lowest form that any start reached. Other isomers weren't searched for, and may lie lower. Thresholds of attachment aren't checked against measurements."], "members": [{"member": "e⁻ + GeCl → Ge + Cl⁻", "note": "One determinant may give only part of the spin–orbit lowering of the free Ge, so thresholds that produce it may be too high.", "ωB97M-V": 0.48, "PBE0-D3(BJ)": 0.57, "r²SCAN-D4": 0.6, "B2GP-PLYP-D3(BJ)": 0.52, "CCSD(T)": 0.45}, {"member": "e⁻ + GeMeCl → GeMe + Cl⁻", "ωB97M-V": 0.59, "PBE0-D3(BJ)": 0.64, "r²SCAN-D4": 0.62, "B2GP-PLYP-D3(BJ)": 0.63, "CCSD(T)": 0.6}, {"member": "e⁻ + GeMe2Cl → GeMe2 + Cl⁻", "note": "GeMe2 keeps 1 imaginary mode, of up to 65i cm⁻¹, which pushing the atoms that way didn't remove.", "ωB97M-V": -0.48, "PBE0-D3(BJ)": -0.26, "r²SCAN-D4": -0.21, "B2GP-PLYP-D3(BJ)": -0.36, "CCSD(T)": -0.43}, {"member": "e⁻ + GeMe3Cl → GeMe3 + Cl⁻", "ωB97M-V": 0.92, "PBE0-D3(BJ)": 0.93, "r²SCAN-D4": 0.87, "B2GP-PLYP-D3(BJ)": 0.97, "CCSD(T)": 0.98}], "agreement": {"margin": 0.05, "all methods": {"on_each_member's_sign": {"agree": 4, "disagree": 0}, "on_each_pair's_order": {"agree": 5, "disagree": 0, "too_close_to_tell": 1}}, "PBE0-D3(BJ) against ωB97M-V": {"on_each_member's_sign": {"agree": 4, "disagree": 0}, "on_each_pair's_order": {"agree": 6, "disagree": 0}, "mean_difference": 0.0925, "mean_absolute_difference_as_percent_of_the_mean_size": 15.0, "mean_absolute_difference_in_changes_between_members_as_percent_of_their_mean_size": 15.5}, "r²SCAN-D4 against ωB97M-V": {"on_each_member's_sign": {"agree": 4, "disagree": 0}, "on_each_pair's_order": {"agree": 5, "disagree": 0, "too_close_to_tell": 1}, "mean_difference": 0.0925, "mean_absolute_difference_as_percent_of_the_mean_size": 19.0, "mean_absolute_difference_in_changes_between_members_as_percent_of_their_mean_size": 24.4}, "B2GP-PLYP-D3(BJ) against ωB97M-V": {"on_each_member's_sign": {"agree": 4, "disagree": 0}, "on_each_pair's_order": {"agree": 6, "disagree": 0}, "mean_difference": 0.0625, "mean_absolute_difference_as_percent_of_the_mean_size": 10.1, "mean_absolute_difference_in_changes_between_members_as_percent_of_their_mean_size": 5.8}, "CCSD(T) against ωB97M-V": {"on_each_member's_sign": {"agree": 4, "disagree": 0}, "on_each_pair's_order": {"agree": 6, "disagree": 0}, "mean_difference": 0.0225, "mean_absolute_difference_as_percent_of_the_mean_size": 6.1, "mean_absolute_difference_in_changes_between_members_as_percent_of_their_mean_size": 7.2}}}, {"quantity": "the threshold at 0 K of dissociative ionisation, in eV", "methods_and_checks": ["A threshold is the least energy that an electron has to bring for the parts at rest, with no barrier or resonance calculated, and a negative one means that the step gives out energy. Single points in PySCF, in a triple-zeta basis with diffuse functions (quadruple zeta for CCSD(T)), on ωB97X-D3(BJ) structures, with a shared spin–orbit shift and, unless the value is vertical, zero-point energy. A member may never have been made. Each ion has the lowest form that any start reached. Other isomers weren't searched for, and may lie lower. The check that follows covers only the members that are marked as within it. On 16 measured thresholds of dissociative ionisation (of halomethanes, three hydrides and three carbonyls), ωB97M-V is off by a mean of 0.25 eV (2.1%), which passes the limit of 3% that was set beforehand, as do its trends."], "members": [{"member": "e⁻ + GeCl → Ge⁺ + Cl + 2 e⁻", "ωB97M-V": 11.73, "PBE0-D3(BJ)": 11.92, "r²SCAN-D4": 12.12, "B2GP-PLYP-D3(BJ)": 11.75, "CCSD(T)": 11.77}, {"member": "e⁻ + GeMeCl → GeMe⁺ + Cl + 2 e⁻", "ωB97M-V": 11.07, "PBE0-D3(BJ)": 11.17, "r²SCAN-D4": 11.31, "B2GP-PLYP-D3(BJ)": 11.09, "CCSD(T)": 11.13}, {"member": "e⁻ + GeMe2Cl → GeMe2⁺ + Cl + 2 e⁻", "ωB97M-V": 10.94, "PBE0-D3(BJ)": 10.99, "r²SCAN-D4": 11.09, "B2GP-PLYP-D3(BJ)": 10.95, "CCSD(T)": 11.05}, {"member": "e⁻ + GeMe3Cl → GeMe3⁺ + Cl + 2 e⁻", "ωB97M-V": 10.74, "PBE0-D3(BJ)": 10.71, "r²SCAN-D4": 10.8, "B2GP-PLYP-D3(BJ)": 10.73, "CCSD(T)": 10.83}], "agreement": {"margin": 0.05, "all methods": {"on_each_member's_sign": {"agree": 4, "disagree": 0}, "on_each_pair's_order": {"agree": 6, "disagree": 0}}, "PBE0-D3(BJ) against ωB97M-V": {"on_each_member's_sign": {"agree": 4, "disagree": 0}, "on_each_pair's_order": {"agree": 6, "disagree": 0}, "mean_difference": 0.0775, "mean_absolute_difference_as_percent_of_the_mean_size": 0.8, "mean_absolute_difference_in_changes_between_members_as_percent_of_their_mean_size": 22.9}, "r²SCAN-D4 against ωB97M-V": {"on_each_member's_sign": {"agree": 4, "disagree": 0}, "on_each_pair's_order": {"agree": 6, "disagree": 0}, "mean_difference": 0.21, "mean_absolute_difference_as_percent_of_the_mean_size": 1.9, "mean_absolute_difference_in_changes_between_members_as_percent_of_their_mean_size": 34.8}, "B2GP-PLYP-D3(BJ) against ωB97M-V": {"on_each_member's_sign": {"agree": 4, "disagree": 0}, "on_each_pair's_order": {"agree": 6, "disagree": 0}, "mean_difference": 0.01, "mean_absolute_difference_as_percent_of_the_mean_size": 0.1, "mean_absolute_difference_in_changes_between_members_as_percent_of_their_mean_size": 3.2}, "CCSD(T) against ωB97M-V": {"on_each_member's_sign": {"agree": 4, "disagree": 0}, "on_each_pair's_order": {"agree": 6, "disagree": 0}, "mean_difference": 0.075, "mean_absolute_difference_as_percent_of_the_mean_size": 0.7, "mean_absolute_difference_in_changes_between_members_as_percent_of_their_mean_size": 7.7}}}, {"quantity": "the threshold at 0 K of dissociative attachment, with the electron on what remains, in eV", "methods_and_checks": ["A threshold is the least energy that an electron has to bring for the parts at rest, with no barrier or resonance calculated, and a negative one means that the step gives out energy. Single points in PySCF, in a triple-zeta basis with diffuse functions (quadruple zeta for CCSD(T)), on ωB97X-D3(BJ) structures, with a shared spin–orbit shift and, unless the value is vertical, zero-point energy. A member may never have been made. Each ion has the lowest form that any start reached. Other isomers weren't searched for, and may lie lower. Thresholds of attachment aren't checked against measurements."], "members": [{"member": "e⁻ + GeCl → Ge⁻ + Cl", "ωB97M-V": 2.91, "PBE0-D3(BJ)": 2.78, "r²SCAN-D4": 2.73, "B2GP-PLYP-D3(BJ)": 2.87, "CCSD(T)": 2.7}, {"member": "e⁻ + GeMeCl → GeMe⁻ + Cl", "ωB97M-V": 3.46, "PBE0-D3(BJ)": 3.31, "r²SCAN-D4": 3.23, "B2GP-PLYP-D3(BJ)": 3.39, "CCSD(T)": 3.3}, {"member": "e⁻ + GeMe2Cl → GeMe2⁻ + Cl", "ωB97M-V": 2.64, "PBE0-D3(BJ)": 2.68, "r²SCAN-D4": 2.67, "B2GP-PLYP-D3(BJ)": 2.65, "CCSD(T)": 2.55}, {"member": "e⁻ + GeMe3Cl → GeMe3⁻ + Cl", "ωB97M-V": 3.29, "PBE0-D3(BJ)": 3.35, "r²SCAN-D4": 3.31, "B2GP-PLYP-D3(BJ)": 3.31, "CCSD(T)": 3.24}], "agreement": {"margin": 0.05, "all methods": {"on_each_member's_sign": {"agree": 4, "disagree": 0}, "on_each_pair's_order": {"agree": 5, "disagree": 1}}, "PBE0-D3(BJ) against ωB97M-V": {"on_each_member's_sign": {"agree": 4, "disagree": 0}, "on_each_pair's_order": {"agree": 5, "disagree": 0, "too_close_to_tell": 1}, "mean_difference": -0.045, "mean_absolute_difference_as_percent_of_the_mean_size": 3.1, "mean_absolute_difference_in_changes_between_members_as_percent_of_their_mean_size": 28.2}, "r²SCAN-D4 against ωB97M-V": {"on_each_member's_sign": {"agree": 4, "disagree": 0}, "on_each_pair's_order": {"agree": 5, "disagree": 1}, "mean_difference": -0.09, "mean_absolute_difference_as_percent_of_the_mean_size": 3.7, "mean_absolute_difference_in_changes_between_members_as_percent_of_their_mean_size": 34.5}, "B2GP-PLYP-D3(BJ) against ωB97M-V": {"on_each_member's_sign": {"agree": 4, "disagree": 0}, "on_each_pair's_order": {"agree": 6, "disagree": 0}, "mean_difference": -0.02, "mean_absolute_difference_as_percent_of_the_mean_size": 1.1, "mean_absolute_difference_in_changes_between_members_as_percent_of_their_mean_size": 11.3}, "CCSD(T) against ωB97M-V": {"on_each_member's_sign": {"agree": 4, "disagree": 0}, "on_each_pair's_order": {"agree": 6, "disagree": 0}, "mean_difference": -0.128, "mean_absolute_difference_as_percent_of_the_mean_size": 4.1, "mean_absolute_difference_in_changes_between_members_as_percent_of_their_mean_size": 19.4}}}]}